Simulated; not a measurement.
{"formula": "Y3Sc2Al3O12", "space_group": "Ia-3d", "property": "the band gap in LAK, TASK, mTASK or HLE17, semilocal stand-ins for a hybrid", "method": {"name": "a meta-GGA made for gaps, starting from the crystal as relaxed in r²SCAN", "program": "VASP 6.6.1", "settings": {"functional": "TASK"}, "run_in": "TASK", "in_general": "Each meta-GGA is self-consistent on the ground state's structure and magnetic order, without spin–orbit coupling. Against measured gaps, our mean signed errors for s–p semiconductors and for insulators over 4.5 eV were: TASK +0.1 and −0.5 eV, mTASK +0.4 and +0.5, LAK −0.2 and −2.4, HLE17 −0.3 and −1.7, and r²SCAN −0.6 and −2.5. All were low for oxides with empty d shells, and TASK averaged −0.7 in oxides and fluorides. VASP gives the levels, and our own scripts find the band edges. Any check in GPAW calls Libxc through a wrapper of our own for LAK and HLE17, and makes some of its PAW files afresh."}, "structure": {"cell": {"a": 12.333}, "sites": [["Y", "24c", 0.125, 0, 0.25], ["Sc", "16a", 0, 0, 0], ["Al", "24d", 0.375, 0, 0.25], ["O", "96h", 0.0315, 0.0568, 0.6568]], "relaxed_in": "r²SCAN", "starting_structure": "a calculated one from the Materials Project"}, "values": {"band_gap_in_TASK_in_eV": 6.16, "excess_of_the_least_direct_gap_over_the_band_gap_in_TASK_in_eV": 0}, "notes_on_the_results": {"notes": ["Band gap in TASK, by VASP, on the structure that r²SCAN gave: 6.16 eV, direct, at Γ.", "Band gap in r²SCAN itself, by our DFT code in the ground state: 4.96 eV, direct, at Γ."]}, "run_times": {"this_calculation": ["VASP, TASK ground state and band-edge search (80 atoms, 3×3×3 k-mesh): 50 min on 16 vCPUs (Intel Xeon)."]}}